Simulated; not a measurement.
{"formula": "CaCd3I8", "space_group": "R-3m", "property": "Bader charges", "method": {"name": "r²SCAN+rVV10, with Bader's analysis of the density", "program": "our DFT code", "known_error": "In our tests on over 100 crystals, our DFT code's and VASP's mean charges of an element differed by 0.01 e in the median, and by about 0.3 e at most, in perchlorates, where our DFT code's match a calculation with all the electrons."}, "notes": ["Sites are numbered by element in the order of the structure's list, and are given only where an element's atoms differ by 0.05 e or more.", "A Bader charge is not an oxidation state: in a salt it's usually smaller, and in an alloy it also counts how the atoms share the space.", "Our own script averages the atoms' charges, and gives any maximum of the density on a bond between two like atoms of a non-metal or metalloid to those atoms.", "The values leave out spin–orbit coupling.", "The remaining notes are on the crystal's structure and ground state.", "The gap of a halide in r²SCAN+rVV10 is typically 25 to 35% too narrow, by our tests.", "With spin–orbit coupling a gap in r²SCAN+rVV10 is usually too narrow, so it needn't be nearer the real one than the gap without."], "structure": {"cell": {"a": 8.596, "c": 20.865}, "sites": [["Ca", "3a", 0, 0, 0], ["Cd", "9e", 0.5, 0, 0], ["I", "6c", 0, 0, 0.2518], ["I", "18h", 0.1618, 0.8382, 0.5828]], "relaxed_in": "r²SCAN+rVV10", "starting_structure": "a calculated one from the Alexandria database"}, "values": {"mean_charges_e": {"Ca": 1.51, "Cd": 0.9, "I": -0.53}, "charges_of_unlike_sites_e": {"I1": -0.45, "I2": -0.55}, "mean_basin_volumes_Å3": {"Ca": 14.2, "Cd": 18.8, "I": 46.5}}, "ground_state": {"method": "r²SCAN+rVV10", "program": "our DFT code", "energy_above_hull_meV_per_atom": 10, "magnetic_order": "none"}, "run_times": {"this_property": ["Our DFT code, r²SCAN+rVV10 single point with Bader charges (12 atoms, 108 k-points): 34 s on 4 vCPUs (Intel Xeon)."]}}